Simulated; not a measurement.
{"formula": "La2PdSi3", "space_group": "Imm2", "property": "optical response and colour of a metal", "method": {"name": "r²SCAN", "program": "dft", "known_error": "In our tests on 21 metals, its reflectance near 633 nm missed the measured one by 4 percentage points in the median, but by 19 to 28 in copper, TiN and AuAl₂, and in an earlier test by 38 in VN."}, "notes": ["The spectrum is that of independent particles, without local fields or spin–orbit coupling. The free electrons' damping isn't calculated, but taken as 0.1 eV. The transitions between bands are smeared by 0.1 eV, and their lifetimes, which would smooth peaks and dips, are left out.", "A reflectance is a flat surface's at normal incidence, and the colour is that of its mirror reflection in daylight. They and ε are means over polarisations. The film is free-standing and has that mean ε, and the sunlight is AM1.5G. The sphere is far smaller than the wavelength, and a value for a range is a mean over photon energy.", "r²SCAN misplaces the f levels of La, so the transitions from or to them are unreliable.", "The lowest plasmon is taken as the first energy at which ε₁ rises through zero with an ε₂ under 2, or under 5 if that zero is sharp. The strongest peak of energy loss can lie far higher. Over 8 eV ε₁ often grazes zero, so the plasmon can be many eV wide, and another zero could have counted. Its energy hasn't been tested against measurement."], "values": {"unscreened_plasma_energy_of_free_electrons_eV": 3.06, "least_unscreened_plasma_energy_over_polarisations_eV": 2.84, "polarisation_of_plasmon_and_onset": "along a", "lowest_plasmon_eV": 13.48, "interband_onset_eV": null, "reflectance_percent": {"450 nm": 45, "550 nm": 49, "633 nm": 48, "650 nm": 48}, "permittivity_at_633_nm": {"ε1": 4.1, "ε2": 17}, "interband_ε2": {"0.5 eV": 26, "0.75 eV": 24, "1 eV": 26, "1.25 eV": 27, "1.5 eV": 22, "2 eV": 17, "3 eV": 13, "5 eV": 9.6}, "colour_CIELAB": {"L*": 75, "a*": -2, "b*": 3, "C*": 4}, "sunlight_absorbed_by_an_opaque_piece_percent": 49, "daylight_through_a_10_nm_film_percent": 26, "width_of_hyperbolic_range_eV": 0.0, "absorption_of_a_small_sphere_in_water_um2_per_um3": {"400 to 700 nm": 15, "700 to 1350 nm": 5.7}, "mean_interband_ε2_from_800_to_2500_nm": 25}, "structure": {"cell": {"a": 4.166, "b": 4.355, "c": 14.478}, "sites": [["La", "2a", 0, 0, 0], ["La", "2b", 0, 0.5, 0.2532], ["Pd", "2a", 0, 0, 0.5849], ["Si", "2a", 0, 0, 0.4181], ["Si", "2b", 0, 0.5, 0.6675], ["Si", "2b", 0, 0.5, 0.8313]], "relaxed_in": "r²SCAN", "starting_structure": "a guess, made by putting other elements into another crystal's structure, and relaxing or resizing it with learned potentials"}, "ground_state": {"method": "r²SCAN", "program": "dft", "energy_above_hull_meV_per_atom": 46, "magnetic_order": "none"}, "notes_on_the_results": {"notes": ["The free electrons' plasma energy is 3.06 eV (3.2 along a, 3.1 along b and 2.8 along c). The plasmon is given for light polarised along a, where the crystal conducts best. That polarisation's ε₁ first rises through zero at 0.59 eV, but with an ε₂ of 30 that is too damped to count as a plasmon. The lowest zero that is sharp, or has little loss, is the plasmon at 13.48 eV.", "Up to 8 eV, the mean ε₂ of the transitions between bands has a local peak of 27 at 1.2 eV. For light polarised along a, the ε₂ of the transitions between bands is already over 1 at 0.3 eV, the lowest energy that is looked at, so no onset is given. A clear window, in which it stays under 1 just above the plasmon, is looked for only where the plasmon lies under 5 eV.", "At 633 nm, by axis, ε is 1.6 + 15i along a, 6.1 + 13i along b and 4.5 + 24i along c. Depending on the polarisation, it reflects 47% along a, 42% along b and 54% along c, a contrast of 12 points.", "The absorption of a small sphere of it in water has no strong, clear peak between 0.5 and 5 eV, but rises to 53 μm² per μm³ by 5 eV. The sphere's plasmon needs ε₁ near −3.5 and a small ε₂.", "From 3.01 eV to 4.70 eV, ε₁ is negative for one polarisation and positive for another, and that is the widest of several such stretches. But to count as hyperbolic it has to be larger in size than ε₂ in both, and no such range is 0.05 eV wide. Within that stretch it comes nearest at 3.92 eV, where ε is −0.13 + 9.6i along a, 1.8 + 11i along b and −1.8 + 11i along c.", "The remaining notes are on the crystal's structure and ground state.", "The crystal lies 46 meV per atom above another structure of this formula, one built by analogy with a form of Tb₂PdSi₃, in space group P6/mmm."]}, "run_times": {"this_property": ["r²SCAN single point with independent-particle optics (6 atoms, 480 k-points, 240-point k-mesh for the optics, 94 bands, k·p interpolation between the k-points): 4.2 min on 4 vCPUs (Intel Xeon)."]}}